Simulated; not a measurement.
{"material": "amorphous SiO₂/largely crystalline HfO₂ with an oxide layer of 50% Nb and 50% Ti", "family": "dipole layers between amorphous silica and largely crystalline hafnia", "design": {"dopant": "Nb", "codopant": "Ti", "share": 50}, "added_cations_1e14_per_cm2": {"Nb": 3.63, "Ti": 3.63}, "method": "Learned potentials made this structure. NEP89 quenched the two films, and PET-MAD relaxed them, and then, with every mass set to 25 u, melted the middle of the stack at 5000 K, held it at 3200 K for 4.5 ps, cooled it to 1400 K in 9 ps and then to 100 K, and relaxed it. r²SCAN at 500 eV (PAW, Γ point, dipole correction) then relaxed it for up to 12 steps, towards 0.12 eV/Å. Atoms tagged 0 stayed where the potentials put them, and those tagged 2 moved as one body. The undoped stacks' and crystalline oxides' values were calculated beforehand in the DFT code, with the same PAW files. A threshold shift is the vacuum step of a blank, which is the same stack with a layer of HfO₂, less this stack's.", "check_against_measurements": "This method missed its check: for six elements, differences between mean shifts were 0.32 V off, where 0.25 was allowed and predicting no change gives 0.44. That supports a large change's direction, and not its size. The other quantities are unchecked. No measured shift was compared for Nb. Measured with Ti alone, in other stacks: about +0.25 V for 1 nm of its oxide (Maeng et al., Applied Physics Letters 96, 082905, 2010).", "limits": "There is no silicon channel, gate metal or fixed charge, and the layer was put at the interface by hand. The potentials have no explicit long-range electrostatics. PET-MAD's energies favour large dipoles more than r²SCAN's do, so it probably exaggerates differences between layers. The slab's free faces can set its gap. The melt's height is fixed by an assumed volume for each oxide, which the added thickness mostly repeats.", "note": "This is one small glass. Its step scatters from glass to glass by 0.6 to 1.2 V, depending on the layer, so only the mean of many is a prediction. A state's shares are as the DFT code divides it among the atoms, and another division would give other shares.", "zero_of_the_shifts": "The blank only adds HfO₂ to HfO₂, which should shift nothing, yet its vacuum step lies 0.26 ± 0.05 V from that of the stack with no layer, for an unknown cause. So the zero of these shifts is unsure by about that much, and those from the blank were mostly more negative than the measured ones. This layer's mean shift is negative from the blank and positive from the stack with no layer, so the calculation doesn't show which way it moves a threshold.", "threshold_shift_of_all_cells_V": {"mean": -0.101, "standard_error": 0.06, "cells": 127, "mean_from_the_stack_with_no_layer": 0.162}, "r2SCAN": {"vacuum_step_hafnia_less_silica_eV": -1.691, "slab_gap_eV": 3.013, "highest_filled_state_shares": {"O": 0.94, "Si": 0.0, "Hf": 0.06, "Ti": 0.0, "Nb": 0.0}, "lowest_empty_state_shares": {"O": 0.24, "Si": 0.0, "Hf": 0.03, "Ti": 0.63, "Nb": 0.1}, "threshold_shift_V": 0.171, "largest_force_left_eV_per_angstrom": 0.102, "dopants": {"Nb": {"effective_coordination_number": 4.23, "oxygen_bond_angstrom": 1.899, "share_of_its_oxygens_on_Si": 0.0, "share_of_its_oxygens_on_Hf": 0.67}, "Ti": {"effective_coordination_number": 4.43, "oxygen_bond_angstrom": 1.874, "share_of_its_oxygens_on_Si": 0.15, "share_of_its_oxygens_on_Hf": 0.55}}, "Si_O_Si_bridges": 46, "oxygens_on_one_Si": 4, "O_O_bonds": 0}, "structure_from_the_learned_potentials": {"cell_angstrom": [10.5, 10.5, 30.0], "elements": "O Si O Si O O O Si O O Si Si O O Si Si O Si O Si O O O O O O Si O O Si Si O Si O O O O O O O O O Si O Si Si Si Si O O O O O O O O Si Si O O O O Si Si O O Si O O O O Si O O Hf O Hf O O O O O O O Hf Hf O Hf O O O O O O O O O O O Hf O Hf O O O Hf Hf O Hf O Hf O O O O Hf O O O O O Hf Hf Hf O Hf O Hf O O O O O Hf Hf O Hf Hf Hf O Hf O Hf O Ti O Nb Ti O Nb O O O Nb O O O Nb O Ti O O O O Ti O O O O O", "tags": "10011010111001110001011000111001110010000001100101111000100010110011111012112111111111122212211122222221211122212221212122211111222121122221112211111111111111111111111111", "positions_angstrom": [[5.625, 1.05, 12.477], [8.084, 5.656, 6.922], [2.458, 1.23, 8.119], [0.993, 1.492, 12.187], [4.138, 6.269, 10.284], [4.621, 7.228, 5.827], [2.587, 3.199, 10.117], [8.967, 0.831, 7.507], [3.865, 7.339, 12.755], [6.158, 8.096, 10.84], [3.09, 3.502, 11.631], [7.81, 8.662, 7.124], [7.625, 8.585, 8.757], [8.138, 6.35, 10.945], [3.176, 6.476, 11.588], [6.658, 9.264, 9.85], [8.011, 5.58, 8.551], [2.859, 3.557, 6.089], [8.404, 7.239, 6.595], [7.22, 7.307, 11.81], [5.014, 1.647, 7.565], [8.265, 8.328, 12.483], [10.048, 2.26, 12.206], [6.356, 9.006, 6.492], [0.539, 3.223, 8.287], [4.599, 8.04, 8.291], [5.962, 2.383, 11.603], [9.422, 4.287, 10.653], [6.351, 6.672, 13.004], [5.016, 5.669, 6.241], [3.93, 6.607, 8.717], [7.491, 10.283, 10.803], [1.243, 7.388, 9.556], [2.744, 5.008, 12.106], [9.648, 1.973, 6.558], [4.716, 5.544, 7.819], [1.236, 0.894, 10.665], [10.43, 6.488, 9.275], [6.643, 5.344, 6.157], [5.637, 10.237, 9.08], [2.336, 6.854, 8.475], [2.965, 3.714, 7.701], [6.07, 1.26, 8.712], [7.432, 2.978, 11.951], [5.165, 7.573, 13.711], [10.417, 3.417, 6.768], [4.815, 8.59, 6.761], [8.45, 9.864, 12.05], [9.85, 0.458, 8.801], [9.902, 9.932, 11.353], [7.89, 0.167, 13.361], [2.214, 2.498, 12.548], [1.826, 7.21, 11.062], [3.967, 4.629, 5.494], [7.546, 1.38, 8.065], [0.984, 8.976, 9.366], [6.258, 0.169, 13.692], [3.644, 0.997, 6.976], [3.87, 9.921, 6.546], [9.304, 4.615, 6.538], [4.687, 3.354, 11.867], [1.226, 3.705, 5.786], [9.063, 5.666, 9.818], [8.985, 3.505, 12.055], [8.76, 9.914, 6.719], [3.258, 1.998, 5.73], [0.236, 10.292, 9.984], [5.631, 9.152, 13.709], [5.936, 2.179, 10.004], [1.847, 3.446, 16.794], [1.152, 0.315, 13.316], [2.073, 2.758, 8.653], [10.091, 7.65, 18.851], [3.195, 9.131, 22.684], [8.542, 3.784, 18.639], [8.427, 7.7, 20.861], [1.442, 8.017, 22.969], [1.44, 7.674, 20.868], [2.515, 7.038, 18.628], [2.58, 1.648, 18.644], [4.808, 3.158, 16.671], [8.506, 2.595, 20.765], [4.921, 2.591, 20.744], [7.016, 10.494, 18.701], [3.067, 0.906, 20.463], [3.179, 6.257, 20.418], [1.434, 2.382, 20.892], [10.193, 0.104, 24.072], [8.442, 4.201, 24.498], [4.941, 4.201, 24.506], [4.937, 6.969, 15.198], [8.444, 1.396, 24.447], [1.445, 9.455, 24.496], [4.864, 7.767, 20.609], [8.754, 6.638, 15.628], [1.452, 5.239, 20.28], [10.192, 9.131, 22.683], [8.441, 9.453, 24.498], [4.942, 6.644, 24.448], [3.194, 5.351, 24.074], [10.19, 1.354, 22.487], [3.195, 0.1, 24.075], [1.44, 6.645, 24.441], [8.489, 0.013, 20.719], [1.439, 1.397, 24.444], [10.278, 1.276, 20.42], [10.151, 6.217, 20.318], [9.744, 2.136, 18.512], [6.693, 0.102, 24.074], [3.195, 3.881, 22.683], [8.441, 2.766, 22.972], [7.942, 1.478, 16.555], [6.689, 3.882, 22.685], [3.194, 1.354, 22.492], [4.943, 9.452, 24.501], [1.661, 5.085, 17.967], [6.687, 6.605, 22.492], [2.703, 8.658, 14.892], [6.69, 9.133, 22.682], [5.114, 0.134, 20.534], [10.192, 6.604, 22.488], [8.441, 8.017, 22.972], [6.691, 5.35, 24.076], [1.385, 8.913, 19.229], [8.251, 5.256, 20.093], [8.487, 9.068, 19.294], [3.29, 5.71, 16.567], [5.197, 9.352, 18.935], [1.445, 4.203, 24.498], [3.194, 6.604, 22.49], [4.946, 1.395, 24.45], [6.636, 2.732, 18.757], [8.444, 6.642, 24.442], [5.25, 5.294, 16.44], [6.643, 6.548, 20.292], [10.194, 3.879, 22.683], [4.943, 8.014, 22.973], [1.444, 2.766, 22.971], [10.194, 5.351, 24.071], [1.325, 10.372, 20.733], [6.826, 1.277, 20.348], [4.807, 0.689, 17.599], [4.942, 2.764, 22.975], [6.691, 1.356, 22.49], [6.072, 1.609, 16.779], [5.926, 0.906, 15.097], [9.454, 0.663, 17.164], [5.092, 3.932, 19.442], [0.022, 8.724, 14.892], [2.951, 7.678, 16.488], [6.799, 7.966, 18.872], [6.54, 4.728, 15.071], [0.171, 0.751, 15.88], [3.088, 2.076, 16.948], [10.252, 10.278, 18.87], [8.889, 9.245, 17.099], [10.234, 4.933, 18.604], [10.05, 7.769, 16.342], [0.936, 6.467, 16.557], [1.463, 10.072, 14.914], [5.084, 5.232, 20.728], [9.03, 4.36, 13.449], [3.211, 9.664, 19.303], [8.577, 4.083, 16.665], [8.311, 4.892, 15.091], [2.702, 0.845, 15.664], [4.402, 8.396, 17.302], [1.462, 8.927, 17.104], [3.449, 4.451, 18.95], [6.063, 5.326, 18.308]]}, "structure_after_r2SCAN": {"cell_angstrom": [10.5, 10.5, 30.0], "elements": "O Si O Si O O O Si O O Si Si O O Si Si O Si O Si O O O O O O Si O O Si Si O Si O O O O O O O O O Si O Si Si Si Si O O O O O O O O Si Si O O O O Si Si O O Si O O O O Si O O Hf O Hf O O O O O O O Hf Hf O Hf O O O O O O O O O O O Hf O Hf O O O Hf Hf O Hf O Hf O O O O Hf O O O O O Hf Hf Hf O Hf O Hf O O O O O Hf Hf O Hf Hf Hf O Hf O Hf O Ti O Nb Ti O Nb O O O Nb O O O Nb O Ti O O O O Ti O O O O O", "tags": "10011010111001110001011000111001110010000001100101111000100010110011111012112111111111122212211122222221211122212221212122211111222121122221112211111111111111111111111111", "positions_angstrom": [[5.632, 1.107, 12.442], [8.084, 5.656, 6.922], [2.458, 1.23, 8.119], [1.01, 1.544, 12.096], [4.139, 6.242, 10.27], [4.621, 7.228, 5.827], [2.597, 3.247, 10.101], [8.967, 0.831, 7.507], [3.913, 7.388, 12.648], [6.181, 8.092, 10.818], [3.108, 3.544, 11.611], [7.81, 8.662, 7.124], [7.625, 8.585, 8.757], [8.182, 6.338, 10.944], [3.173, 6.485, 11.558], [6.668, 9.276, 9.845], [8.011, 5.58, 8.551], [2.859, 3.557, 6.089], [8.404, 7.239, 6.595], [7.27, 7.326, 11.768], [5.014, 1.647, 7.565], [8.307, 8.354, 12.434], [10.059, 2.286, 12.154], [6.356, 9.006, 6.492], [0.539, 3.223, 8.287], [4.599, 8.04, 8.291], [5.969, 2.433, 11.568], [9.437, 4.266, 10.571], [6.408, 6.701, 12.97], [5.016, 5.669, 6.241], [3.93, 6.607, 8.717], [7.498, 10.299, 10.792], [1.24, 7.39, 9.546], [2.753, 5.036, 12.126], [9.648, 1.973, 6.558], [4.716, 5.544, 7.819], [1.246, 0.958, 10.57], [10.43, 6.488, 9.275], [6.643, 5.344, 6.157], [5.637, 10.237, 9.08], [2.336, 6.854, 8.475], [2.965, 3.714, 7.701], [6.07, 1.26, 8.712], [7.449, 3.001, 11.902], [5.202, 7.63, 13.591], [10.417, 3.417, 6.768], [4.815, 8.59, 6.761], [8.478, 9.896, 12.028], [9.85, 0.458, 8.801], [9.923, 9.978, 11.329], [7.901, 0.198, 13.334], [2.225, 2.532, 12.507], [1.817, 7.208, 11.049], [3.967, 4.629, 5.494], [7.546, 1.38, 8.065], [0.984, 8.976, 9.366], [6.266, 0.204, 13.629], [3.644, 0.997, 6.976], [3.87, 9.921, 6.546], [9.304, 4.615, 6.538], [4.706, 3.415, 11.844], [1.226, 3.705, 5.786], [9.077, 5.664, 9.793], [8.999, 3.52, 11.978], [8.76, 9.914, 6.719], [3.258, 1.998, 5.73], [0.254, 10.308, 9.961], [5.658, 9.192, 13.589], [5.921, 2.206, 9.978], [1.778, 3.549, 16.462], [1.171, 0.318, 13.14], [2.073, 2.758, 8.653], [9.952, 7.812, 18.444], [3.06, 9.324, 22.319], [8.458, 3.939, 18.394], [8.312, 7.899, 20.484], [1.307, 8.209, 22.605], [1.271, 7.846, 20.497], [2.378, 7.162, 18.277], [2.328, 1.714, 18.318], [4.72, 3.222, 16.474], [8.381, 2.775, 20.414], [4.77, 2.739, 20.396], [6.879, 10.738, 18.244], [2.954, 1.048, 20.119], [3.047, 6.397, 20.073], [1.31, 2.561, 20.536], [10.058, 0.296, 23.708], [8.306, 4.394, 24.134], [4.805, 4.393, 24.141], [4.915, 7.055, 15.074], [8.309, 1.588, 24.083], [1.31, 9.648, 24.131], [4.745, 7.919, 20.259], [8.595, 6.781, 15.403], [1.333, 5.398, 19.997], [10.057, 9.324, 22.318], [8.306, 9.646, 24.134], [4.807, 6.836, 24.084], [3.059, 5.544, 23.71], [10.054, 1.546, 22.123], [3.06, 0.293, 23.71], [1.304, 6.838, 24.076], [8.335, 0.184, 20.313], [1.303, 1.589, 24.08], [10.194, 1.438, 20.06], [10.051, 6.405, 19.975], [9.67, 2.309, 18.193], [6.558, 0.294, 23.71], [3.06, 4.074, 22.319], [8.306, 2.958, 22.608], [7.893, 1.72, 16.233], [6.554, 4.075, 22.32], [3.059, 1.547, 22.128], [4.808, 9.645, 24.137], [1.539, 5.181, 17.604], [6.552, 6.798, 22.128], [2.608, 8.655, 14.585], [6.555, 9.325, 22.318], [5.026, 0.278, 20.214], [10.057, 6.796, 22.123], [8.306, 8.209, 22.607], [6.556, 5.543, 23.712], [1.264, 9.083, 18.867], [8.143, 5.444, 19.796], [8.366, 9.241, 18.892], [3.189, 5.777, 16.253], [5.054, 9.509, 18.606], [1.31, 4.396, 24.133], [3.059, 6.797, 22.126], [4.811, 1.588, 24.086], [6.532, 2.892, 18.456], [8.309, 6.835, 24.078], [5.157, 5.312, 16.172], [6.527, 6.724, 19.938], [10.058, 4.072, 22.318], [4.807, 8.207, 22.609], [1.309, 2.958, 22.606], [10.058, 5.544, 23.707], [1.203, 10.533, 20.399], [6.705, 1.437, 20.009], [4.619, 0.85, 17.458], [4.806, 2.957, 22.61], [6.556, 1.549, 22.126], [6.038, 1.655, 16.687], [5.861, 0.862, 15.051], [9.38, 0.85, 16.814], [4.963, 4.092, 19.131], [-0.098, 8.825, 14.597], [2.872, 7.726, 16.191], [6.672, 8.159, 18.522], [6.428, 4.739, 14.81], [0.131, 0.924, 15.572], [2.997, 2.145, 16.668], [10.149, 10.436, 18.524], [8.782, 9.438, 16.74], [10.132, 5.088, 18.312], [9.926, 7.893, 16.058], [0.833, 6.583, 16.224], [1.417, 10.085, 14.742], [4.963, 5.388, 20.41], [9.051, 4.442, 13.322], [3.094, 9.768, 19.041], [8.475, 4.258, 16.427], [8.189, 5.02, 14.854], [2.691, 0.877, 15.415], [4.249, 8.571, 17.002], [1.369, 9.068, 16.752], [3.326, 4.619, 18.638], [5.964, 5.482, 18.022]]}, "run_times": ["melt and quench of 2 cells with the learned potential PET-MAD, 64 runs (170 atoms): 3,146 to 6,176 s each on 4 vCPUs (AMD EPYC, Intel Xeon).", "r²SCAN relaxation, 128 runs (170 atoms): 121 to 944 s each on 16 vCPUs (AMD EPYC, Intel Xeon).", "HSE06 single point, 4 runs (170 atoms): 525 to 1,645 s each on 16 vCPUs (AMD EPYC, Intel Xeon)."]}